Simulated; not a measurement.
{"material": "amorphous P₀.₈Nb₀.₂O₂.₅ on GaN", "family": "amorphous insulators on GaN and silicon carbide", "design": {"channel": "GaN", "host": "P", "guest": "Nb", "share": 0.2, "nitrogen": 0}, "what": "one cell of amorphous P₀.₈Nb₀.₂O₂.₅", "formula": "Nb6O75P24", "method": "Quenched from the melt with the learned potential PET-MAD, which also gave the vibrations, and relaxed with its cell in r²SCAN (our DFT code). The gap with vibrations is from one snapshot, so its difference from the gap at rest is noisy. A gap is at Γ. It passes over one filled level for every 20 anions, and up to as many empty ones that are spread over fewer than ten atoms. The optical permittivity is from r²SCAN in VASP.", "check_against_measurements": {"summary": "Barriers for holes were compared with 18 photoemission values from three groups, mostly of simple oxides on GaN. A change of insulator within one group's values was 0.63 eV off, against 1.03 eV for predicting no change, but among the metal oxides alone it was hardly better than predicting no change. Barriers for electrons failed the same check (1.6 eV off, no better than no change), and oxynitrides, the interface's own dipole and the other properties are unchecked.", "properties": {"barrier for holes": {"bar": "missed, with an error in a change of 0.63 eV, where 0.5 was allowed and predicting no change gives 1.03", "least_change_taken_as_resolved": "0.65 eV"}}, "failed": {"barrier for electrons": "an error in a change of 1.63 eV, against a bar of 0.50 and 1.60 for predicting no change"}}, "known_limit": "Against 12 measured cases on GaN and SiC, ten of this method's conduction edges were within about 0.8 eV, as often high as low. MgO's was about 3 eV too low, and that of an oxide of Al and Ti 1.5 eV too high. So a change in the barrier for electrons between insulators was no better than predicting none.", "caveats": ["By our own rule, a cell is partly crystallised if its cations' strongest Bragg peak is over half a perfect crystal's. Glassy ones have 0.15 to 0.4 of it, and some lie between.", "The hybrid's gaps of these glasses can miss those of real films by about 2 eV either way. Silica's is 9.9 eV against a measured 8.9 (Afanas'ev and Stesmans, 2000), and MgO's barriers on GaN are 2.3 eV for holes and 0.1 for electrons, against a measured 1.2 and 2.8 (Supardan and colleagues, 2019)."], "quench_ps": 14.4, "partly_crystallised": false, "density_g_cm3": 2.464, "optical_permittivity_zz": 2.389, "gap_ev": {"r2scan": 3.608, "hse06": 4.817, "dielectric_dependent_pbe0": 7.278, "dielectric_dependent_pbe0_with_vibrations": 6.896}, "cations": {"Nb": {"anions_around": 6.333, "median_bond_angstrom": 2.043}, "P": {"anions_around": 4.0, "median_bond_angstrom": 1.561}}, "largest_force_left_ev_angstrom": 0.057, "structure_from_learned_potential": {"lattice_angstrom": [[12.106, 0.0, 0.0], [0.0, 12.106, 0.0], [0.0, 0.0, 12.106]], "sites_fractional": [["O", 0.7134, 0.5191, 0.1553], ["O", 0.4937, 0.3546, 0.9432], ["O", 0.7732, 0.151, 0.0632], ["O", 0.3755, 0.1687, 0.0135], ["O", 0.943, 0.8538, 0.1331], ["O", 0.8046, 0.7032, 0.0955], ["P", 0.0971, 0.2641, 0.6881], ["P", 0.7409, 0.4224, 0.4965], ["P", 0.4358, 0.4839, 0.3928], ["P", 0.0755, 0.147, 0.1459], ["P", 0.186, 0.4529, 0.35], ["Nb", 0.7048, 0.5849, 0.3044], ["P", 0.8772, 0.3279, 0.3253], ["O", 0.6886, 0.5331, 0.463], ["O", 0.0578, 0.0258, 0.1627], ["O", 0.4481, 0.973, 0.574], ["P", 0.4199, 0.5742, 0.6074], ["O", 0.9344, 0.2624, 0.4133], ["O", 0.9415, 0.4163, 0.2715], ["P", 0.8565, 0.2457, 0.1031], ["O", 0.1784, 0.3422, 0.4031], ["O", 0.616, 0.8346, 0.9451], ["O", 0.4056, 0.021, 0.3712], ["Nb", 0.0815, 0.1795, 0.4182], ["O", 0.6635, 0.4622, 0.9072], ["O", 0.3163, 0.4041, 0.0465], ["O", 0.1454, 0.4732, 0.2323], ["O", 0.973, 0.7233, 0.973], ["O", 0.4497, 0.3795, 0.4604], ["O", 0.5908, 0.0169, 0.4206], ["O", 0.1613, 0.8015, 0.0921], ["P", 0.7257, 0.1436, 0.9406], ["O", 0.9734, 0.1949, 0.0771], ["P", 0.3241, 0.2694, 0.738], ["O", 0.2906, 0.6414, 0.0306], ["O", 0.2616, 0.9859, 0.0491], ["O", 0.8665, 0.6075, 0.3182], ["O", 0.7228, 0.9892, 0.582], ["P", 0.6035, 0.3585, 0.8741], ["O", 0.0995, 0.3833, 0.6925], ["O", 0.429, 0.5885, 0.4798], ["O", 0.5811, 0.345, 0.7545], ["O", 0.0644, 0.7325, 0.2853], ["P", 0.7305, 0.1181, 0.6088], ["O", 0.4496, 0.7241, 0.9139], ["O", 0.8371, 0.3503, 0.0487], ["O", 0.6558, 0.7147, 0.3013], ["Nb", 0.0171, 0.5844, 0.2776], ["O", 0.5232, 0.5106, 0.3113], ["O", 0.7612, 0.3689, 0.3697], ["Nb", 0.5064, 0.2999, 0.6035], ["O", 0.4294, 0.6927, 0.6638], ["O", 0.7355, 0.8655, 0.7722], ["P", 0.999, 0.5915, 0.991], ["O", 0.8435, 0.4218, 0.5582], ["O", 0.2101, 0.2075, 0.7381], ["O", 0.494, 0.4866, 0.6476], ["O", 0.3132, 0.3456, 0.8421], ["O", 0.2294, 0.9376, 0.2907], ["O", 0.341, 0.3386, 0.633], ["P", 0.2949, 0.0999, 0.0705], ["O", 0.6584, 0.0486, 0.918], ["O", 0.4769, 0.1717, 0.5043], ["O", 0.1135, 0.5427, 0.4092], ["O", 0.0891, 0.5512, 0.9237], ["O", 0.786, 0.9536, 0.3728], ["P", 0.7163, 0.0124, 0.4487], ["P", 0.8856, 0.7858, 0.0472], ["P", 0.348, 0.6443, 0.927], ["O", 0.4815, 0.8184, 0.1054], ["O", 0.426, 0.1979, 0.7346], ["O", 0.2918, 0.5691, 0.6409], ["Nb", 0.7324, 0.5711, 0.0115], ["O", 0.8823, 0.5414, 0.9684], ["O", 0.0073, 0.5873, 0.12], ["P", 0.2941, 0.6952, 0.6923], ["O", 0.2277, 0.7793, 0.6412], ["P", 0.8767, 0.2227, 0.7698], ["O", 0.1752, 0.175, 0.0729], ["O", 0.6458, 0.3468, 0.5403], ["O", 0.3962, 0.5255, 0.8872], ["P", 0.2913, 0.0437, 0.3139], ["O", 0.7451, 0.1427, 0.4793], ["O", 0.234, 0.1204, 0.3951], ["P", 0.533, 0.7608, 0.0145], ["O", 0.8284, 0.3315, 0.7667], ["O", 0.8209, 0.8614, 0.9642], ["O", 0.6683, 0.259, 0.925], ["O", 0.0783, 0.2113, 0.2523], ["O", 0.6324, 0.1676, 0.6607], ["O", 0.0231, 0.0523, 0.4128], ["P", 0.727, 0.8106, 0.8779], ["O", 0.7414, 0.6849, 0.8856], ["O", 0.0822, 0.1997, 0.5813], ["O", 0.8427, 0.1417, 0.6669], ["P", 0.4736, 0.0442, 0.4816], ["P", 0.3729, 0.4067, 0.9425], ["Nb", 0.1023, 0.8649, 0.1984], ["O", 0.591, 0.6493, 0.0368], ["O", 0.8382, 0.2397, 0.2321], ["O", 0.3207, 0.1093, 0.2086], ["O", 0.8397, 0.1501, 0.8723], ["O", 0.0052, 0.2066, 0.7701], ["O", 0.2793, 0.6812, 0.8197], ["O", 0.3157, 0.4895, 0.3452]]}, "structure_after_r2scan": {"lattice_angstrom": [[11.758, 0.071, 0.393], [0.071, 12.018, -0.789], [0.393, -0.789, 11.993]], "sites_fractional": [["O", 0.7168, 0.5294, 0.1792], ["O", 0.4785, 0.3575, 0.9626], ["O", 0.7646, 0.1499, 0.0506], ["O", 0.3895, 0.1533, 0.9558], ["O", 0.9368, 0.8672, 0.1459], ["O", 0.8026, 0.7102, 0.1129], ["P", 0.0961, 0.2574, 0.673], ["P", 0.7482, 0.4445, 0.512], ["P", 0.4371, 0.4938, 0.4181], ["P", 0.0842, 0.1447, 0.1105], ["P", 0.1845, 0.4744, 0.3598], ["Nb", 0.7013, 0.601, 0.3377], ["P", 0.882, 0.3411, 0.3177], ["O", 0.6882, 0.5542, 0.495], ["O", 0.0701, 0.0255, 0.1273], ["O", 0.4134, 0.99, 0.5014], ["P", 0.4094, 0.5825, 0.6484], ["O", 0.9373, 0.271, 0.3952], ["O", 0.9483, 0.4281, 0.2697], ["P", 0.8553, 0.2436, 0.0882], ["O", 0.1647, 0.3635, 0.4003], ["O", 0.612, 0.8218, 0.9684], ["O", 0.437, 0.056, 0.3054], ["Nb", 0.0916, 0.1942, 0.3862], ["O", 0.6613, 0.448, 0.9302], ["O", 0.2816, 0.3866, 0.0587], ["O", 0.1572, 0.493, 0.2419], ["O", 0.9812, 0.7125, 0.9841], ["O", 0.4555, 0.3873, 0.4686], ["O", 0.6023, 0.9985, 0.3786], ["O", 0.1581, 0.8093, 0.0923], ["P", 0.7166, 0.1316, 0.9284], ["O", 0.9745, 0.1847, 0.0521], ["P", 0.3238, 0.2576, 0.7276], ["O", 0.2873, 0.6378, 0.0887], ["O", 0.2872, 0.9657, 0.9872], ["O", 0.8672, 0.6287, 0.3432], ["O", 0.7085, 0.9741, 0.552], ["P", 0.5914, 0.3507, 0.8854], ["O", 0.0952, 0.3776, 0.7011], ["O", 0.4171, 0.5964, 0.5205], ["O", 0.5643, 0.3451, 0.7658], ["O", 0.0671, 0.7596, 0.2978], ["P", 0.7331, 0.1038, 0.5844], ["O", 0.4435, 0.705, 0.9533], ["O", 0.836, 0.3446, 0.0386], ["O", 0.6465, 0.7321, 0.3499], ["Nb", 0.0225, 0.6109, 0.294], ["O", 0.5302, 0.5245, 0.3386], ["O", 0.7641, 0.3871, 0.377], ["Nb", 0.515, 0.3033, 0.6009], ["O", 0.4079, 0.7043, 0.7175], ["O", 0.7346, 0.8208, 0.7824], ["P", 0.0081, 0.5834, 0.0044], ["O", 0.855, 0.4473, 0.5656], ["O", 0.2092, 0.1958, 0.71], ["O", 0.493, 0.4989, 0.6729], ["O", 0.3048, 0.3242, 0.8472], ["O", 0.2502, 0.9554, 0.2567], ["O", 0.3462, 0.3407, 0.642], ["P", 0.3093, 0.0846, 0.0134], ["O", 0.6545, 0.0304, 0.9047], ["O", 0.505, 0.1786, 0.4755], ["O", 0.11, 0.572, 0.427], ["O", 0.1056, 0.5333, 0.9353], ["O", 0.8048, 0.9138, 0.3453], ["P", 0.7242, 0.9849, 0.4169], ["P", 0.8856, 0.786, 0.0591], ["P", 0.3326, 0.6368, 0.9744], ["O", 0.4735, 0.8348, 0.1394], ["O", 0.4281, 0.1835, 0.7044], ["O", 0.2778, 0.5697, 0.6883], ["Nb", 0.7338, 0.5661, 0.0337], ["O", 0.8905, 0.5305, 0.9826], ["O", 0.0116, 0.5957, 0.1343], ["P", 0.269, 0.6977, 0.7562], ["O", 0.1919, 0.7772, 0.7207], ["P", 0.8715, 0.2056, 0.7536], ["O", 0.1829, 0.1583, 0.0233], ["O", 0.6572, 0.3619, 0.5532], ["O", 0.3658, 0.5131, 0.9113], ["P", 0.3131, 0.0639, 0.264], ["O", 0.7621, 0.1162, 0.4555], ["O", 0.2557, 0.1541, 0.3521], ["P", 0.5276, 0.7595, 0.047], ["O", 0.817, 0.3133, 0.7535], ["O", 0.8221, 0.8483, 0.9736], ["O", 0.6495, 0.242, 0.9153], ["O", 0.0918, 0.2222, 0.2193], ["O", 0.6387, 0.1737, 0.6421], ["O", 0.0491, 0.0564, 0.3543], ["P", 0.7266, 0.7851, 0.8927], ["O", 0.7422, 0.6606, 0.9038], ["O", 0.0847, 0.2008, 0.5533], ["O", 0.8447, 0.1132, 0.6467], ["P", 0.4798, 0.0546, 0.4283], ["P", 0.3491, 0.3944, 0.9564], ["Nb", 0.0973, 0.8852, 0.2066], ["O", 0.5885, 0.6523, 0.072], ["O", 0.8381, 0.2494, 0.2196], ["O", 0.3325, 0.1124, 0.1527], ["O", 0.8347, 0.139, 0.8543], ["O", 0.0037, 0.1929, 0.7484], ["O", 0.2588, 0.6854, 0.8839], ["O", 0.3199, 0.498, 0.3652]]}, "run_times": ["r²SCAN and HSE06 on the channel's crystal in our DFT code (4 atoms): 11 s on 16 vCPUs (Intel Xeon).", "melt, quench and vibrations of the glass with PET-MAD, 6 runs (105 atoms): 2,939 to 4,250 s each on 4 vCPUs (AMD EPYC).", "r²SCAN relaxation of the glass in our DFT code, 6 runs (105 atoms): 269 to 955 s each on 16 vCPUs (Intel Xeon).", "levels of the glass in our DFT code, once with HSE06 and twice with dielectric-dependent PBE0, 6 runs (105 atoms): 385 to 1,620 s each on 16 vCPUs (Intel Xeon).", "melt and quench of the insulator on the channel with PET-MAD, 10 runs (282 atoms): 523 to 1,828 s each on 16 vCPUs (AMD EPYC, Intel Xeon).", "r²SCAN relaxation of the stack in our DFT code, 10 runs (372 atoms): 819 to 1,743 s each on 16 vCPUs (Intel Xeon)."]}